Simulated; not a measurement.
{"formula": "PuICl6", "space_group": "C2/m", "property": "relaxed structure and formation energy", "method": {"name": "r²SCAN+rVV10", "program": "dft", "known_error": "On compounds of Pa to Cm in our tests, with or without rVV10, it missed over 50 measured formation enthalpies by 0.07 to 0.08 eV per atom and 147 volumes by 2.2% on average."}, "notes": ["The values with spin–orbit coupling rest on a further run, with no atom moved and the spins started along c. All the others leave it out. With Pa to Cm we haven't tested the coupling's effect on the formation energy against measurement, and it can differ much between functionals and between programs.", "The hull is built from a list of measured and predicted phases of these elements, in the same method. Most of those were relaxed by a learned potential and then loosely by DFT, which in a few left the potential's cell as it was.", "In our tests the cohesive energies of Th to Cm missed by up to 1 eV per atom.", "The density takes Pu's mass number as 244.", "A label such as Cl1 counts that element's sites, in the structure's order.", "The formation energy is relative to distorted δ-Pu (not its usual form, antiferromagnetic in r²SCAN+rVV10, unlike the real metal), solid I₂ and Cl₂ molecules.", "Our list of phases has no other structure of this formula, so none was compared.", "A partly filled 5f shell has several states in r²SCAN, and a calculation can end in one that is up to 0.1 eV per atom above the lowest, with another gap and another ranking of the magnetic orders.", "The moments on plutonium are the spins alone, without the orbital moment, which opposes the spin and is usually as large or larger. The real moments on plutonium, and their order, may be quite different, or they may vanish.", "Plutonium has no stable isotope, so this crystal is radioactive.", "Its gap is called direct or indirect in the zone of the magnetic cell, which is twice as large as the crystal's primitive cell and folds its bands. r²SCAN puts the filled 5f levels of plutonium too high and the empty ones too low, so the real gap may be much wider than r²SCAN's, as it was by 1.5 to 2 eV in our tests of three dioxides.", "Its band edges weren't searched for again with spin–orbit coupling, so its gap with that may be too wide. Its two gaps alone don't show whether spin–orbit coupling has inverted the bands.", "r²SCAN+rVV10 can choose the wrong magnetic order, or give one to a crystal that really has none."], "caution": "Some of these results are doubtful; see the notes after them.", "structure": {"cell": {"a": 15.474, "b": 9.38, "c": 10.914, "beta": 133.71}, "sites": [["Pu", "4e", 0.25, 0.25, 0], ["I", "4f", 0.25, 0.25, 0.5], ["Cl", "4i", 0.1486, 0, 0.4089], ["Cl", "4i", 0.2276, 0, 0.0905], ["Cl", "8j", 0.0672, 0.3186, 0.9305], ["Cl", "8j", 0.1265, 0.1793, 0.7033]], "relaxed_in": "r²SCAN+rVV10", "before_relaxation": {"source": "a calculated one from the Alexandria database", "space_group": "C2/m", "cell": {"a": 16.664, "b": 9.579, "c": 11.775, "beta": 133.64}, "sites": [["Pu", "4e", 0.25, 0.25, 0], ["I", "4f", 0.25, 0.25, 0.5], ["Cl", "4i", 0.1732, 0, 0.3869], ["Cl", "4i", 0.2285, 0, 0.0756], ["Cl", "8j", 0.0785, 0.3159, 0.9345], ["Cl", "8j", 0.1367, 0.1849, 0.7224]]}}, "values": {"formation_energy_eV_per_atom": -1.292, "energy_above_hull_meV_per_atom": 173, "cohesive_energy_eV_per_atom": 2.92, "band_gap_eV": 0.17, "gap_is_direct": true, "least_direct_gap_eV": 0.17, "density_g_per_cm3": 3.39, "volume_Å3_per_atom": 35.78, "magnetic_order": "antiferromagnetic", "kind_of_order_is_decided_in_this_method": true, "net_moment_μB_per_formula_unit": 0.0, "formation_energy_with_spin_orbit_eV_per_atom": -1.33, "band_gap_with_spin_orbit_eV": 0.14, "dimensions_of_bonding": 1, "is_polar": false, "nearest_neighbours_Å": {"Pu–Cl": 2.45, "I–Cl": 2.61}, "neighbours": {"Pu": "6 Cl (2 at 2.45, 2 at 2.46 and 2 at 2.66 Å) [PuCl₆ octahedron, angles 86 to 94°]", "I": "2 Cl at 2.61 Å (180° apart)", "Cl1": "2 I at 2.61 Å (128° apart)", "Cl2": "2 Pu at 2.66 Å (124° apart)", "Cl3": "1 Pu at 2.46 Å", "Cl4": "1 Pu at 2.45 Å"}, "lowest_mixture_of_other_formulas": [{"formula": "PuCl4", "space_group": "C2/c", "share_of_atoms": 0.625, "formation_energy_eV_per_atom": -2.151, "structure_is_by_analogy": true}, {"formula": "ICl3", "space_group": "P-1", "share_of_atoms": 0.25, "formation_energy_eV_per_atom": -0.355, "structure_is_from": "the Materials Project"}, {"formula": "ICl", "space_group": "P2_1/c", "share_of_atoms": 0.125, "formation_energy_eV_per_atom": -0.251, "structure_is_from": "the Materials Project"}], "energy_above_that_mixture_meV_per_atom": 173}, "notes_on_the_results": {"notes": ["DFT reaches this structure both by itself and after a learned potential has taken the relaxation's first steps. No distortion of lower symmetry was looked for, except any that an order of spins or orbitals brings, so the crystal may be unstable against one.", "The crystal's relaxation moved far from the starting structure.", "Through its 6 Cl, Pu shares corners with 2 Pu (Pu–Cl–Pu 124°). That count leaves out I.", "The strongest bonds, judged by their lengths, form chains, and the shortest contact between those is Cl–Cl at 3.31 Å."]}, "run_times": {"relaxation_and_ground_state": ["The learned potential PET-OMat, first guess at the structure, which DFT may not use (16 atoms): 10 s on 4 vCPUs (AMD EPYC).", "r²SCAN+rVV10 single point, 26 runs (spin-polarised): from 41 s (16 atoms, 32 k-points, light settings) to 19 min (32 atoms, 18 k-points, light settings) on 16 vCPUs, summing to 2.2 h.", "r²SCAN+rVV10 relaxation, 6 runs (spin-polarised): from 2.4 min (16 atoms, 18 k-points, 2 steps) to 37 min (16 atoms, 72 k-points, 23 steps) on 16 vCPUs (Intel Xeon), summing to 85 min.", "r²SCAN+rVV10 relaxation (32 atoms, 32 k-points, spin-polarised, 2 steps): 11 min on 32 vCPUs (Intel Xeon).", "r²SCAN+rVV10 relaxation, with its SCF unconverged (16 atoms, 3×3×3 k-mesh, spin-polarised): 4.2 min on 16 vCPUs (Intel Xeon).", "r²SCAN+rVV10 single point with band energies, 3 runs (32 atoms, spin-polarised): from 10 min (16 k-points, bands at 8 k-points) to 24 min (32 k-points, bands at 54 k-points) on 16 vCPUs (Intel Xeon), summing to 56 min.", "r²SCAN+rVV10+SOC single point with band energies (32 atoms, 16 k-points, bands at 8 k-points): 22 min on 32 vCPUs (Intel Xeon).", "Together these used 92 vCPU-hours."]}}